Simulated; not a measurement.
{"guest": "Cl", "face": "Ti₅Si₃(0001)", "about": "Cl in place of Si, from the face inwards. That bears on whether it gathers at the face of a growing film of Ti5Si3, or is buried in it. The face was cut from the crystal with a = 7.44, c = 5.10 Å, with Si and Ti outermost. In r²SCAN+rVV10 a thinner clean slab has a lower magnetic state, which isn't used.", "method": "Plane-wave PAW DFT in VASP 6.6.1, with its usual datasets at 450 eV. rev-vdW-DF2 made the structures, from the proposals of the learned potential PET-MAD. RPBE, BEEF-vdW and r²SCAN+rVV10 are single points on those, with all lengths scaled to each one's own lattice. The face is an ideal one, in a small cell with no other defect, and energies are electronic unless they say otherwise. The slab is Ti28Si18, 12.8 Å thick with its lowest 16 atoms held, in a cell of 0.48 nm² by 26.3 Å. Its k-mesh is 3×3 for structures and 5×5 for energies, which are extrapolated from a Gaussian smearing of 0.2 eV, and have a dipole correction. The slab's runs have no spin, and each state was tested for a magnet from one start in rev-vdW-DF2. Against rev-vdW-DF2's, lengths are +1.1% in RPBE, +0.2% in BEEF-vdW, +0.0% in r²SCAN+rVV10. The guest is counted from HCl less ½ H2, in the gas, and the atom that it replaces from solid Si, which needn't be in equilibrium with this compound.", "search": "One Si atom was replaced in each of 3 of its planes. At each site, PET-MAD relaxed 32 starts up to 1.5 Å off the site, and DFT the lowest one or two that stayed within 2.4 Å of it and left the other atoms on theirs. Any structure in which whole planes of the film had slid was set aside, even if lower, since these values are for the unfaulted film. The guest may be lower between the atoms, on top of the face, or where a neighbour has filled the site, none of which is sought here, and nor is any barrier.", "known_errors": ["Our check against measurements, mostly quoted ones, had only lone atoms in pure metals, with no halogen and only two on a lattice site. It added the interstitials' zero-point energies. For the deepest H's energy against the enthalpy of solution in the bulk, in 14 cases (H), rev-vdW-DF2 was off by a mean 0.11 eV (24% of their mean size), and by 21% in the changes between them, which met our mark. The first figure is 42% in RPBE, 52% in BEEF-vdW and 23% in r²SCAN+rVV10. For the face's state against the deepest, beside the enthalpy of segregation, in 15 cases (C, S, Si and H), rev-vdW-DF2 was off by a mean 0.29 eV (23% of their mean size), and by 56% in the changes between them, which missed our mark. The first figure is 25% in RPBE, 25% in BEEF-vdW and 30% in r²SCAN+rVV10. Those on a lattice site were off by 0.70 eV (50%) and 0.75 eV (79%), against measurements that we had marked beforehand as weak.", "In random samples, the differences between a case's states and tops moved by a mean 0.01 eV (1% of their mean size) and at most 0.10 eV, in 174 cases, with two more k-points each way in rev-vdW-DF2. Lone atoms' formation energies then moved by a mean 0.01 eV (1% of their mean size) and at most 0.14 eV, in 171 cases. The Bader charges' grid wasn't tested.", "Our DFT code, a second code with its own datasets, differed on the energies between states and tops by a mean 0.02 eV (1% of their mean size) and at most 0.14 eV, in 122 cases, and in r²SCAN+rVV10 by a mean 0.02 eV (1% of their mean size) and at most 0.15 eV, in 122 cases. It didn't repeat the formation energies.", "On lattice sites, a larger slab moved those differences in rev-vdW-DF2 by a mean 0.11 eV (13% of their mean size) and at most 0.53 eV, in 18 cases, and the formation energies by a mean 0.09 eV (5% of their mean size) and at most 0.59 eV, in 20 cases.", "Between the atoms, a larger slab moved those differences in rev-vdW-DF2 by a mean 0.08 eV (4% of their mean size) and at most 0.37 eV, in 9 cases, and the formation energies by a mean 0.05 eV (4% of their mean size) and at most 0.20 eV, in 9 cases.", "With three times the starts, on the same potential, 1 of 119 states and 1 of 15 tops were new or over 0.05 eV lower."], "sites": [{"site_under_the_outermost_atoms_Å": 0.0, "the_guest_lies": "in the site", "formation_energy_eV": {"rev-vdW-DF2": -0.61, "RPBE": -0.04, "BEEF-vdW": -0.47, "r²SCAN+rVV10": -0.53, "range": "0.57 eV, 138% of their mean size", "signs": "agree"}, "energy_over_that_at_5.1_Å_eV": {"rev-vdW-DF2": -2.61, "RPBE": -2.9, "BEEF-vdW": -2.91, "r²SCAN+rVV10": -2.77, "range": "0.30 eV, 11% of their mean size", "signs": "agree"}, "in_rev-vdW-DF2": {"move_off_the_site_Å": 0.75, "height_over_the_clean_face's_outermost_atoms_Å": 0.75, "nearest_neighbours_Å": {"Ti": [2.55, 2.55, 2.81, 2.81]}, "bader_charge_e": -0.8, "largest_move_of_a_film_atom_Å": 0.54, "it_and_its_neighbours_Å": "Cl 0.00 0.00 0.75; Ti -2.24 0.81 -0.16; Ti 0.42 2.35 -0.16; Ti -1.20 -1.75 -1.09; Ti 2.11 0.17 -1.09"}}, {"site_under_the_outermost_atoms_Å": 2.6, "the_guest_lies": "in the site", "formation_energy_eV": {"rev-vdW-DF2": 1.94, "RPBE": 2.81, "BEEF-vdW": 2.4, "r²SCAN+rVV10": 2.21, "range": "0.87 eV, 37% of their mean size", "signs": "agree"}, "energy_over_that_at_5.1_Å_eV": {"rev-vdW-DF2": -0.05, "RPBE": -0.05, "BEEF-vdW": -0.04, "r²SCAN+rVV10": -0.03, "range": "0.02 eV, of values near zero", "signs": "too near zero to tell"}, "in_rev-vdW-DF2": {"move_off_the_site_Å": 0.15, "height_over_the_clean_face's_outermost_atoms_Å": -2.64, "nearest_neighbours_Å": {"Ti": [2.52, 2.52, 2.52, 2.58, 2.58, 2.71, 2.8, 2.82, 2.82]}, "bader_charge_e": -1.1, "largest_move_of_a_film_atom_Å": 0.1, "it_and_its_neighbours_Å": "Cl 0.00 0.00 -2.64; Ti -1.94 -1.61 -2.62; Ti -1.94 1.61 -2.62; Ti -0.85 0.00 -0.27; Ti 0.91 -2.10 -3.85; Ti 0.91 2.10 -3.85; Ti -0.96 0.00 -5.18; Ti 2.80 0.00 -2.61; Ti 0.95 -2.18 -1.13; Ti 0.95 2.19 -1.13"}}, {"site_under_the_outermost_atoms_Å": 5.1, "the_guest_lies": "in the site", "formation_energy_eV": {"rev-vdW-DF2": 1.99, "RPBE": 2.86, "BEEF-vdW": 2.44, "r²SCAN+rVV10": 2.24, "range": "0.87 eV, 37% of their mean size", "signs": "agree"}, "in_rev-vdW-DF2": {"move_off_the_site_Å": 0.18, "height_over_the_clean_face's_outermost_atoms_Å": -5.21, "nearest_neighbours_Å": {"Ti": [2.5, 2.5, 2.61, 2.61, 2.66, 2.66, 2.69, 2.8, 2.9]}, "bader_charge_e": -1.07, "largest_move_of_a_film_atom_Å": 0.09, "it_and_its_neighbours_Å": "Cl 0.00 0.00 -5.21; Ti -2.36 0.82 -5.14; Ti 0.47 2.45 -5.14; Ti 2.30 0.23 -6.42; Ti -1.35 -1.88 -6.42; Ti -1.35 -1.87 -3.88; Ti 2.29 0.23 -3.88; Ti -0.45 0.78 -7.75; Ti -0.47 0.81 -2.57; Ti 1.45 -2.51 -5.12"}}], "doubts": ["Some of these results are doubtful; see the notes after them."], "notes_on_the_results": {"doubts": ["The state at 0.0 Å isn't the lowest that was found. A structure with the guest over 2.4 Å from the site lies 0.35 eV lower, in rev-vdW-DF2 on the structures' mesh, and such structures weren't sought for themselves."]}, "run_times": ["rev-vdW-DF2 single points on a crystal at several volumes in VASP, 2 runs (2 to 16 atoms): 395 to 1,258 s each on 16 vCPUs (AMD EPYC, Intel Xeon).", "RPBE single points on a crystal at several volumes in VASP, 2 runs (2 to 16 atoms): 23 to 595 s each on 16 vCPUs (AMD EPYC).", "BEEF-vdW single points on a crystal at several volumes in VASP, 2 runs (2 to 16 atoms): 395 to 1,285 s each on 16 vCPUs (AMD EPYC, Intel Xeon).", "r²SCAN+rVV10 single points on a crystal at several volumes in VASP, 2 runs (2 to 16 atoms): 367 to 1,272 s each on 16 vCPUs (AMD EPYC, Intel Xeon).", "a search with the learned potential PET-MAD, 4 runs (46 atoms): 36 to 68 s each on 16 vCPUs (AMD EPYC).", "rev-vdW-DF2 relaxation of a slab in VASP, with the learned potential PET-MAD choosing the steps, 6 runs (46 atoms): 838 to 1,239 s each on 16 vCPUs (AMD EPYC).", "rev-vdW-DF2 single point on a slab in VASP, with Bader's charges by critic2, 4 runs (46 atoms): 876 to 1,152 s each on 16 vCPUs (AMD EPYC, Intel Xeon).", "RPBE, BEEF-vdW and r²SCAN+rVV10 single points on a slab in VASP, 4 runs (46 atoms): 2,982 to 5,482 s each on 16 vCPUs (AMD EPYC).", "rev-vdW-DF2 test for spin in VASP, 4 runs (46 atoms): 6,282 to 9,582 s each on 16 vCPUs (AMD EPYC, Intel Xeon).", "rev-vdW-DF2 relaxation of a molecule, and its single points in four functionals, in VASP, 2 runs (2 atoms): 132 to 182 s each on 16 vCPUs (AMD EPYC)."]}